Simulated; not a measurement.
{"title": "A matched pair for the selective deposition of Mo: Mo(NtBu)₂(NMe₂)₂, with hexyne as the inhibitor, on Mo(110) and on SiO₂", "precursor": "Mo(NtBu)₂(NMe₂)₂ [bis(tert-butylimido)bis(dimethylamido)molybdenum]", "inhibitor": "hexyne [3-hexyne]", "co-reactant": "H₂ [hydrogen]", "series": ["Selective deposition: each precursor, after hexyne [3-hexyne], on two surfaces. The first is bare Mo(110), and the second is amorphous SiO₂ with 4.1 OH per nm²", "Selective deposition: Mo(NtBu)₂(NMe₂)₂ [bis(tert-butylimido)bis(dimethylamido)molybdenum], after each inhibitor, on two surfaces. The first is bare Mo(110), and the second is amorphous SiO₂ with 4.1 OH per nm²"], "method": "Plane-wave PAW DFT, on periodic slabs. Learned potentials quenched any glass and proposed the poses and paths, and r²SCAN+rVV10 refined the lowest, so it gives the structures, bond lengths and charges. The other functionals' energies are single points on those structures, with hybrids only where the slab has a gap. A lower pose or path may exist, and only a few sorts of first reaction were searched. On a layer those were up to three sorts at what is left of the surface, and one attack on the inhibitor.", "known_errors": "Such calculations failed our test of whether they predict a measured selectivity. A kinetic rule, which we fixed beforehand, turned their energies into a call of growth on one surface, on the other, or with no selectivity. It was right for 22 of 50 published cases (44%), where always saying “no selectivity” is right for 25. Of the 25 selective cases it got 6 and had 3 backwards, and it called 9 of the other 25 selective. Where all the functionals agreed it was right for 19 of 38. On 24 further cases it got 11, as does that same guess. This tests the slabs, the energies and that rule together, and says nothing of any one energy's accuracy. The simpler comparisons of rates that are given here weren't tested themselves, and neither they nor the methods' agreement should be read as a forecast of whether or where a film grows. Each surface is one small, ideal patch, which is taken to stay as it is. A rate is that of the most reactive site that was found, however scarce, so a face with few such sites can seem as reactive as one with many. Steps, grain boundaries, dirt, later reactions, the precursor's decomposition in the gas and the growth of nuclei are left out, so a ratio of first steps' rates isn't a film's selectivity. This method's transition states missed our check against measurements: r²SCAN+rVV10 put 18 of 19, mostly of small molecules on silicon and metals, lower against the gas than experiments do, and was off by 0.38 eV on average (76% of their mean size, or 3.7 decades in a rate at 250 °C), and rev-vdW-DF2 by 0.30 eV (59%). A second check judged r²SCAN+rVV10's mean errors by pass marks that we fixed beforehand. Its measurements are mostly of small molecules, and its desorptions mostly of weakly bound ones, near 200 K. The 55 free-energy barriers to desorption from metals were 22% off, mostly too high, which passes, but is no better than guessing one value for all (rev-vdW-DF2 was 30% off, mostly too low, and misses). Without Au and Ag r²SCAN+rVV10's error is 32%, which would miss. The 31 on bare oxides and graphite were 18% off, which passes (rev-vdW-DF2 was 29% off, and misses). The 20 prefactors of desorption were 1.5 decades off, mostly too high, which only just passes, but is no better than guessing one value for all. The 16 free-energy barriers to a first reaction on metals were 26% off, mostly too low, which misses (rev-vdW-DF2 was 26% off, mostly too low, and misses). The 14 free-energy barriers to a layer's decomposition on metals were 51% off, mostly too high, which misses, and is no better than guessing one value for all (rev-vdW-DF2 was 50% off, and misses). The worst was four times too high, in a perfect layer that left its fragments no free site, and 3 more layers gave no value. The 10 chances that a precursor reacts at a collision were 4.2 decades off, too high in 8, which misses, and is no better than guessing one value for all (rev-vdW-DF2 was 4.0 decades off, too high in 8, and misses). About half of those references are our estimates from the dose that saturates a face, whereas the calculation is for its best site. The 12 chances that H₂ or CH₄ reacts at a collision with a metal were 1.6 decades off, too high in 12, which passes (rev-vdW-DF2 was 1.0 decades off, too high in 10, and passes). The 43 full layers' densities were 27% off, which misses. On metals the outcome was right for 42 of 43 molecules that react on heating, and 18 of 27 that leave whole, which misses. Another 5 of its slowest cases hadn't ended. No rate was checked for a precursor of Mo, Ru or Hf, on a native oxide, or for any precursor on a layer. The SiO₂ slab isn't in its lowest form. The values here count from the slab as it was prepared, unless they say otherwise.", "definitions": "Energies are electronic ones, in eV, with no zero-point term. A binding energy, a top and a reaction energy count from the surface and the molecule apart, and are negative where they lie lower. A reaction's top is its highest saddle, or what stands in for one, and its products may lie higher still. Its barrier is that top above the whole molecule's bound state, as it's given. No barrier was searched between that state and the gas or a path's start, so the desorption barrier is taken as the binding's size. A reaction's values are those of the site where its path was followed, and its product may lie lower at another. A table of the fastest reaction's rates takes each method's own fastest at each temperature. But on a layer each reaction's way in from the gas was followed too, and gives the top where it's the harder step. A layer's loss counts from the intact layer, with any co-reactant apart. It's that of one of the better-held molecules, so a weaker one may go sooner, and the last ones later. A method that has no value for it is given r²SCAN+rVV10's in the fates. Those and the uptakes are a freshly dosed layer's, before any co-reactant. A star marks what is bound to the surface, and ·H a molecule or ligand that has taken up a hydrogen.", "rates": {"about": "Rates are by transition-state theory, from each named method's energies on r²SCAN+rVV10's structures, with a value for each temperature. The spread is the range of the methods' logarithms. rev-vdW-DF2 and optB88-vdW are close kin, so their agreement shows little. Gases are ideal, with their translation, rigid rotation, symmetry number and spin. Calculated vibrations are r²SCAN+rVV10's harmonic ones, of the whole molecule and of the surface's light atoms that it engages. A small imaginary one counts as real, and any under 50 cm⁻¹ is raised to that. Estimated vibrations come from a rule of ours, which turns a gas's rigid motions into soft vibrations and is fitted to calculated ones, so their prefactors are only typical ones. On 919 calculated states, most of them outside that fit, it misses the free energy's thermal part by 12% on average (about 13-fold in a rate at 280 °C), and by far more with bulky ligands, so it's shifted to match a like calculated state where there is one. For a bulky precursor that is bonded or reacting on an insulator's layer, that shift instead comes from fits of ours to how tightly its structure is held, made on about 4,000 calculated states. With each face left out in turn, they miss those states' thermal part by 5% on average (about threefold in a rate at 250 °C). They're less sure in the most crowded states, and at a top that is no saddle. On a conductor's layer the same fits are used, and are less sure, since they were made on insulators. They're corrected there by half of their mean miss on the clean face, for that precursor or else for others. Every site is taken to cover 0.2 nm², to match the calculated one, to ignore its neighbours and to trap each molecule that strikes it while it's empty. Desorption follows from that by detailed balance. “At once” marks a constant over kT/h, about 10¹³ s⁻¹, where this theory fails and no spread is given. A reaction's rate is how fast an unreacted site is converted for good, if that were its only reaction. A product can fall back until its by-product leaves, or until a further step uses it up, which is assumed to take a second. Only the time that a site spends unreacted is counted, so a rate can exceed that step's. A reaction with no barrier, whose product lies below the bound molecule, is taken straight from the gas, with no wait as that molecule, so its rate is an upper limit. A layer's group that leaves as a molecule counts as lost only once it's in the gas. An H atom that splits off an arriving molecule on a metal is assumed not to return. The rate includes the wait for a molecule, so it can't exceed the collisions, and methods that all reach that limit may still differ on the barrier. Tunnelling, other conformers and a weakly bound molecule's free gliding are left out, so the spread isn't the whole error. These are single steps on an ideal face, and not rates of growth.", "celsius": [150, 250, 350], "pressures_Pa": {"precursor": 10, "inhibitor": 100, "co-reactant": 100}}, "surfaces": {"Mo(110)": {"is": "bare Mo(110)", "work_function_eV": {"r²SCAN+rVV10": 4.75}}, "SiO₂": {"is": "amorphous SiO₂ with 4.1 OH per nm²", "note": "This is one patch of 1.5 nm² of one glass, whose sites differ from each other and from other patches'. It has strained small rings, and hollows about 5 Å deep.", "slab's_band_edges_from_the_vacuum_eV": {"r²SCAN+rVV10": {"highest_filled": -8.15, "lowest_empty": -1.93}, "HSE06-D3(BJ)": {"highest_filled": -9.09, "lowest_empty": -1.75}}}}, "precursor_on_the_clean_surfaces": {"Mo(110)": {"cell": "1.54 nm², 88 atoms before the gas, 3×3 k-points and 510 eV", "whole_molecule": {"shortest_distances_Å": {"its N to the face's Mo": 1.97, "its Mo to the face's Mo": 2.65}, "its_most_stretched_bond": "Mo–N, by 18%", "bader_charge_of_the_bound_molecule_e": -1.7, "binding_energy_eV": {"r²SCAN+rVV10": -5.3, "rev-vdW-DF2": -4.66, "optB88-vdW": -4.65, "spread": "0.65 eV (12%)"}, "vibrations": "calculated", "desorption": {"log10_prefactor_per_second_at_250_C": 24.0, "log10_rate_constant_per_second": {"r²SCAN+rVV10": [-39.7, -27.5, -19.2], "rev-vdW-DF2": [-32.1, -21.3, -14.1], "optB88-vdW": [-31.9, -21.2, -14.0], "spread": [7.8, 6.3, 5.2]}}}, "fastest_reaction_by_r²SCAN+rVV10_at_250_C": {"equation": "Mo(NtBu)₂(NMe₂)₂ → Mo(NtBu)(NMe₂)₂* + NtBu*", "sort": "scission of its Mo–NtBu bond", "lengths_at_its_top_Å": {"Mo–N, parting": 3.67}, "bader_charge_of_the_gas's_atoms_at_its_end_e": -1.91, "reaction_energy_eV": {"r²SCAN+rVV10": -6.19, "rev-vdW-DF2": -5.48, "optB88-vdW": -5.5, "spread": "0.71 eV (11%)"}, "vibrations": "calculated", "log10_prefactor_per_second_at_250_C": 13.8}, "other_reactions": [{"equation": "Mo(NtBu)₂(NMe₂)₂ → Mo(NtBu)₂(NMe₂)* + NMe₂*", "doubts": ["Some of these results are doubtful; see the notes after them."], "r²SCAN+rVV10": {"reaction_energy_eV": -5.79}, "notes_on_the_results": {"doubts": ["Its reaction energy is that of a lower form of the product, to which no way was calculated."]}}, {"equation": "Mo(NtBu)₂(NMe₂)₂ → C₁₂H₂₉MoN₄* + H*, by C–H scission", "doubts": ["Some of these results are doubtful; see the notes after them."], "r²SCAN+rVV10": {"reaction_energy_eV": -6.25}, "notes_on_the_results": {"doubts": ["Another proposed path, which might be lower, came to nothing in DFT.", "Its reaction energy is that of a lower form of the product, to which no way was calculated."]}}]}, "SiO₂": {"cell": "1.45 nm², 101 atoms before the gas, 1×1 k-points and 540 eV", "whole_molecule": {"shortest_distances_Å": {"its N to the face's H": 1.77}, "bader_charge_of_the_bound_molecule_e": 0.15, "binding_energy_eV": {"r²SCAN+rVV10": -1.36, "rev-vdW-DF2": -1.24, "optB88-vdW": -1.6, "HSE06-D3(BJ)": -1.43, "ωB97M-V": -1.3, "spread": "0.36 eV (26%)"}, "vibrations": "calculated", "desorption": {"log10_prefactor_per_second_at_250_C": 21.2, "log10_rate_constant_per_second": {"r²SCAN+rVV10": [6.0, 8.9, 10.9], "rev-vdW-DF2": [7.5, 10.1, 11.9], "optB88-vdW": [3.1, 6.6, 8.9], "HSE06-D3(BJ)": [5.2, 8.3, 10.3], "ωB97M-V": [6.7, 9.5, 11.4], "spread": [4.4, 3.5, 3.0]}}}, "fastest_reaction_by_r²SCAN+rVV10_at_250_C": {"equation": "O–H* + Mo(NtBu)₂(NMe₂)₂ → O–Mo(NtBu)₂(NMe₂)* + HNMe₂", "doubts": ["Some of these results are doubtful; see the notes after them."], "sort": "exchange of its NMe₂ with the face's O–H", "reaction_energy_with_the_by_product_in_the_gas_eV": {"r²SCAN+rVV10": -1.48, "rev-vdW-DF2": -1.34, "optB88-vdW": -1.65, "HSE06-D3(BJ)": -1.62, "ωB97M-V": -1.53, "spread": "0.31 eV (21%)"}, "desorption_barrier_of_the_by_product_eV": {"r²SCAN+rVV10": 0.76, "rev-vdW-DF2": 0.64, "optB88-vdW": 0.73, "HSE06-D3(BJ)": 0.6, "ωB97M-V": 0.75, "spread": "0.16 eV (21%)"}, "vibrations": "calculated", "notes_on_the_results": {"doubts": ["No barrier was found on the path to its product, so its rate is an upper limit."]}}, "other_reactions": [{"equation": "O–H* + Mo(NtBu)₂(NMe₂)₂ → O–Mo(NtBu)(NHtBu)(NMe₂)₂*", "doubts": ["Some of these results are doubtful; see the notes after them."], "r²SCAN+rVV10": {"reaction_energy_eV": -1.75}, "notes_on_the_results": {"doubts": ["At 250 °C its product mostly falls back.", "Another proposed path, which might be lower, came to nothing in DFT."]}}]}}, "inhibitor_on_the_clean_surfaces": {"Mo(110)": {"cell": "1.12 nm², 64 atoms before the gas, 3×3 k-points and 510 eV", "whole_molecule": {"shortest_distances_Å": {"its C to the face's Mo": 2.14}, "its_most_stretched_bond": "C–C, by 17%", "bader_charge_of_the_bound_molecule_e": -1.14, "binding_energy_eV": {"r²SCAN+rVV10": -4.51, "rev-vdW-DF2": -4.14, "optB88-vdW": -4.0, "spread": "0.51 eV (11%)"}, "vibrations": "calculated", "desorption": {"log10_prefactor_per_second_at_250_C": 18.9, "log10_rate_constant_per_second": {"r²SCAN+rVV10": [-34.8, -24.5, -17.6], "rev-vdW-DF2": [-30.3, -20.9, -14.5], "optB88-vdW": [-28.7, -19.6, -13.4], "spread": [6.1, 4.9, 4.2]}}}, "fastest_reaction_by_r²SCAN+rVV10_at_250_C": {"equation": "hexyne → C₆H₉* + H*, by C–H scission", "doubts": ["Some of these results are doubtful; see the notes after them."], "sort": "scission of one of its C–H bonds", "lengths_at_its_top_Å": {"C–H, parting": 1.64}, "bader_charge_of_the_gas's_atoms_at_its_end_e": -1.77, "reaction_energy_eV": {"r²SCAN+rVV10": -4.54, "rev-vdW-DF2": -4.16, "optB88-vdW": -4.0, "spread": "0.54 eV (12%)"}, "vibrations": "calculated", "log10_prefactor_per_second_at_250_C": 13.2, "notes_on_the_results": {"doubts": ["By r²SCAN+rVV10 at 250 °C its H could return within a second, so its rate holds only if that H is carried off.", "Its reaction energy is that of a lower form of the product, to which no way was calculated."]}}}}, "inhibitor_layers": {"Mo(110)": {"form": "a layer of C₆H₉ from hexyne, held by C–Mo bonds (hexyne → C₆H₉* + ½ H₂)", "molecules_in_the_cell": 5, "molecules_per_nm2": 3.3, "height_Å": 4.7, "bonds_to_the_face": {"C–Mo": {"for_each_molecule": 7.2, "mean_Å": 2.26}}, "share_of_the_face_hidden_from_above": 0.96, "widest_opening_from_above_Å": 0.9, "widest_opening_with_one_missing_Å": 2.6, "energy_of_adding_the_first_eV": {"r²SCAN+rVV10": -3.76, "rev-vdW-DF2": -3.53, "optB88-vdW": -3.39, "spread": "0.37 eV (10%)"}, "loss_by_H₂": {"equation": "C₆H₉* + H₂ → hexyne + H*", "doubts": ["Some of these results are doubtful; see the notes after them."], "note": "In r²SCAN+rVV10 its top is crossed far faster than this, and the rate is set by the escape of what leaves.", "reaction_energy_with_the_by_product_adsorbed_eV": {"r²SCAN+rVV10": -1.22, "rev-vdW-DF2": -1.0, "optB88-vdW": -1.0, "spread": "0.22 eV (18%)"}, "reaction_energy_with_the_by_product_in_the_gas_eV": {"r²SCAN+rVV10": 1.8, "rev-vdW-DF2": 1.67, "optB88-vdW": 1.59, "spread": "0.21 eV (12%)"}, "vibrations": "calculated", "log10_rate_per_molecule_per_second": {"r²SCAN+rVV10": [-17.2, -10.0, -5.6], "rev-vdW-DF2": [-13.1, -7.2, -4.3], "optB88-vdW": [-11.5, -6.4, -3.7], "spread": [5.7, 3.6, 1.9]}, "notes_on_the_results": {"doubts": ["Its path passes through a minimum at -1.17 eV in r²SCAN+rVV10, and its rate includes the wait there, with another state's vibrations standing in for that minimum's.", "One of its bonds parts where no saddle was located, so its saddle is that of another stage.", "Its saddle is very loose, or another motion's.", "The layer is crowded, in that its weakest molecule gains 1.1 eV less than a lone one in r²SCAN+rVV10. Any one molecule's loss can relieve that, so a fast loss may only thin the layer."]}}}, "SiO₂": {"form": "a layer of C₆H₁₁ from hexyne, held by C–O bonds, in place of some of the face's H (hexyne + H* → C₆H₁₁*)", "doubts": ["Some of these results are doubtful; see the notes after them."], "molecules_in_the_cell": 5, "molecules_per_nm2": 3.4, "height_Å": 4.4, "bonds_to_the_face": {"C–O": {"for_each_molecule": 1.0, "mean_Å": 1.39}}, "share_of_the_face_hidden_from_above": 0.94, "widest_opening_from_above_Å": 1.2, "widest_opening_with_one_missing_Å": 4.1, "face's_protons_left_in_the_cell": {"O–H": 1}, "energy_of_adding_the_first_eV": {"r²SCAN+rVV10": -1.68, "rev-vdW-DF2": -1.61, "optB88-vdW": -1.79, "HSE06-D3(BJ)": -1.78, "ωB97M-V": -1.64, "spread": "0.18 eV (11%)"}, "notes_on_the_results": {"doubts": ["By r²SCAN+rVV10 this form wouldn't be taken up in 100 s at 100 Pa and then stay for a second, between 100 and 300 °C, so the layer may not form.", "The layer with a hole lies 0.3 eV above the best packing of as many molecules, and one of its face's atoms is 1.6 Å from its place on the clean face. So the hole may be more reactive than a site that was never filled."]}}}, "precursor_on_a_full_layer": {"Mo(110)": {"cell": "1.54 nm², with 163 atoms in the slab and its layer, 2×2 k-points and a cutoff of 510 eV", "not_searched": ["No attack on the inhibitor was searched, since none of the usual sorts suits it and this precursor.", "The clean face's reaction Mo(NtBu)₂(NMe₂)₂ → C₁₂H₂₉MoN₄* + H*, by C–H scission wasn't searched here."], "whole_molecule": {"shortest_distances_Å": {"its Mo to an inhibitor's H": 3.2}, "height_of_its_Mo_above_the_undisturbed_layer's_highest_heavy_atom_Å": 4.0, "bader_charge_of_the_bound_molecule_e": 0.01, "binding_energy_eV": {"r²SCAN+rVV10": -0.8, "rev-vdW-DF2": -0.65, "optB88-vdW": -0.99, "spread": "0.34 eV (42%)"}, "vibrations": "estimated", "desorption": {"log10_rate_constant_per_second": {"r²SCAN+rVV10": [11.5, "at once", "at once"], "rev-vdW-DF2": ["at once", "at once", "at once"], "optB88-vdW": [9.2, 11.3, 12.6]}}}}, "SiO₂": "It wasn't calculated, since this layer isn't shown to stay at any of these temperatures, by any of the methods."}, "precursor_on_a_layer_with_one_molecule_missing": {"Mo(110)": {"cell": "1.54 nm², with 148 atoms in the slab and its layer, 2×2 k-points and a cutoff of 510 eV", "not_searched": ["No attack on the inhibitor was searched, since none of the usual sorts suits it and this precursor.", "The clean face's reaction Mo(NtBu)₂(NMe₂)₂ → C₁₂H₂₉MoN₄* + H*, by C–H scission wasn't searched here."], "whole_molecule": {"shortest_distances_Å": {"its H to the face's Mo": 2.67}, "height_of_its_Mo_above_the_undisturbed_layer's_highest_heavy_atom_Å": 2.4, "bader_charge_of_the_bound_molecule_e": -0.02, "binding_energy_eV": {"r²SCAN+rVV10": -0.94, "rev-vdW-DF2": -0.79, "optB88-vdW": -1.17, "spread": "0.38 eV (40%)"}, "vibrations": "estimated", "desorption": {"log10_prefactor_per_second_at_250_C": 19.7, "log10_rate_constant_per_second": {"r²SCAN+rVV10": [9.8, 11.7, 13.0], "rev-vdW-DF2": [11.7, "at once", "at once"], "optB88-vdW": [7.1, 9.6, 11.2], "spread": [4.6, null, null]}}}}, "SiO₂": "It wasn't calculated, since this layer isn't shown to stay at any of these temperatures, by any of the methods."}, "comparison": {"about": "These are calculated steps on ideal slabs, and no forecast of whether or where a film grows, even where the methods agree. A rule that we built on such steps called 22 of 50 published cases of selective deposition rightly (44%), where always saying “no selectivity” gets 25. What follows comes from the same states as the rates above. The precursor's uptake is how often an empty site gains it for at least a second. Where the bound molecule stays that long, every collision is assumed to count, less any that a calculated saddle before that state turns back. Otherwise it's the collisions times the chance of its likeliest reaction that leaves its central atom there. It has a range where a product can fall back or carry that atom off, or where the whole molecule, if it ignored its neighbours, would fill most sites but leaves within a second, as the further step that uses that state up takes a second or no time. Where r²SCAN+rVV10 has a by-product leave within that second, its calculated exit is the further step, and gives no range. By our own criterion the inhibitor stays where a lone molecule takes the layer's form within 100 s at 100 Pa, and then can't return to the gas within a second. A form that loses an H to a metal, or an acidic one to a bare metallic nitride's N or a metal's adsorbed O (whose hop to the metal is assumed), stays instead unless it's over 0.2 eV uphill in free energy, with that H adsorbed or gone as H₂ at 0.1 Pa, and always where we lack the H's energy. The layer is then taken to be complete, unless heat removes one of its molecules, or takes one over the top of a scission on a metal (other than a β hydrogen's), within a second, which may only thin it, and the precursor then has no rate. Nor has it where a form that wouldn't last crosses such a top, or loses one of two fragments other than H, sooner than it returns to the gas. Otherwise, where no form stays the surface is taken to be clean, though a few molecules may still break there, and where only another form does, whose layer wasn't calculated, the precursor has no rate. A layer is full by our own cut-off on what a further molecule gains, and a missing molecule's site is as it was before the inhibitor came. Further bonds, cross-links and reactions of a molecule's leftover ligands are left out, and only a few sorts of loss were searched. A form that has given off a by-product is assumed not to return, though on a hydroxylated oxide it might, by taking a neighbouring OH's proton.", "the_inhibitor's_fate": {"Mo(110)": {"note": "These leave out its decomposition, which has no calculated rate.", "r²SCAN+rVV10": ["stays unless it decomposes", "stays unless it decomposes", "stays unless it decomposes"], "rev-vdW-DF2": ["stays unless it decomposes", "stays unless it decomposes", "stays unless it decomposes"], "optB88-vdW": ["stays unless it decomposes", "stays unless it decomposes", "stays unless it decomposes"]}, "SiO₂": {"r²SCAN+rVV10": ["reacts too slowly to stay", "reacts too slowly to stay", "reacts too slowly to stay"], "rev-vdW-DF2": ["reacts too slowly to stay", "reacts too slowly to stay", "reacts too slowly to stay"], "optB88-vdW": ["reacts too slowly to stay", "reacts too slowly to stay", "reacts too slowly to stay"], "HSE06-D3(BJ)": ["reacts too slowly to stay", "reacts too slowly to stay", "reacts too slowly to stay"], "ωB97M-V": ["reacts too slowly to stay", "reacts too slowly to stay", "reacts too slowly to stay"]}}, "log10_of_the_precursor's_uptake_on_Mo(110)_over_that_on_SiO₂": {"without the inhibitor": {"r²SCAN+rVV10": [0.0, 0.0, 0.0], "rev-vdW-DF2": [0.0, 0.0, 0.0], "optB88-vdW": [0.0, 0.0, 0.0], "spread": [0.0, 0.0, 0.0]}}, "at_250_C": {"the inhibitor": "By r²SCAN+rVV10, on Mo(110) the inhibitor stays unless it decomposes, and on SiO₂ it reacts too slowly to stay. On Mo(110) one more molecule would still lower the free energy, by about 0.7 eV, so a real layer may be denser, and may block better. On Mo(110) no rate is given for the layer's loss by heat. The film's own surface is like Mo(110), so in this model further doses of the inhibitor would fare on the film as they do there.", "without the inhibitor": "By r²SCAN+rVV10, on Mo(110) the precursor binds by 5.3 eV and stays, and is assumed to be taken up at every collision, which is an upper limit, as any barrier on its way in is left out. On SiO₂ the precursor is taken up by reacting (O–H* + Mo(NtBu)₂(NMe₂)₂ → O–Mo(NtBu)₂(NMe₂)* + HNMe₂), at about 10^4 s⁻¹. On SiO₂ DFT didn't search for a barrier on the way to that path's start, so the rate may be too high. Its calculated uptake is within tenfold on the two by all 3 methods. It's over 1 s⁻¹ on both by all 3 methods."}}, "run_times": {"about": "Measured hours of all the calculations that this pair draws on, most of which other records share. A card is a GPU.", "programs": ["dft", "dft", "PET-MAD-S 1.6.0", "simple-dftd3 1.7"], "r²SCAN+rVV10": {"core_hours": 2359.66, "card_hours": 0.36}, "rev-vdW-DF2": {"core_hours": 212.42}, "optB88-vdW": {"core_hours": 197.0}, "HSE06-D3(BJ)": {"core_hours": 0.22, "card_hours": 0.13}, "ωB97M-V": {"core_hours": 0.85, "card_hours": 0.23}, "searches, and other runs": {"core_hours": 552.12, "card_hours": 0.22}}}